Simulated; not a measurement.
{"formula": "BaSrAg2Te2F2", "space_group": "P4mm", "property": "point defect", "of": {"defect": "O on F's site"}, "method": {"name": "r²SCAN supercell at one k-point, searched from several starting structures in PBEsol, relaxed in VASP, given its energies by single points in our DFT code, corrected for its size, and set against HSE06's band edges", "program": "VASP 6.6.1 for the supercells' structures, with our DFT code for their energies, our DFT code for the band edges and the permittivity, and pydefect 0.10.1 for the correction", "known_error": "Twenty-four acceptors' levels were 0.26 eV from measured ones on average, and mostly too deep; formation energies were 0.5 eV off for Schottky and Frenkel pairs, nearly all in halides, and a like calculation of neutral oxygen vacancies was 0.8 eV off. All those tests but the oxygen vacancies' had VASP's energies for the supercells, and not our DFT code's. The cells weren't relaxed again in our DFT code, which would usually change the energies only slightly."}, "notes": ["Charges from +1 to −1 were calculated, in a supercell of 48 atoms whose images lie 9.9 Å apart. There, at one mean-value k-point, away from Γ, VASP relaxed eight defect structures with PBEsol, and then, with r²SCAN, the best at each charge that the defect held. A relaxation stops, often at its first step in the second functional, once it is predicted to gain under 4 meV more in the first or 8 meV in the second, and that gain is counted. One that runs out of steps may have up to 50 meV left. The size correction (after Kumagai and Oba) uses a static permittivity of 13.2 to 13.9 by axis.", "Only the nearest neighbours are listed, so longer bonds may be left out.", "The remaining notes are on the crystal's structure and ground state.", "r²SCAN puts Cu's and Ag's filled d levels too high, so such a compound's gap is typically 0.6 to 1.1 eV too narrow, and can close.", "With spin–orbit coupling a gap in r²SCAN is usually too narrow, so it needn't be nearer the real one than the gap without."], "values": {"host_band_gap_eV": 2.29, "stable_charges": [0, -1], "transition_levels": [{"charges": "0/-1", "above_valence_band_eV": 0.07, "below_conduction_band_eV": 2.22, "kind": "shallow acceptor"}], "formation_energy_with_fermi_level_at_valence_band_top_eV": {"0": 0.67, "-1": 0.73}, "formation_energy_with_fermi_level_in_mid_gap_eV": -0.41, "growth_for_these_energies": {"favours_the_defect": "most", "chemical_potentials_from_elements_at_0_K_eV": {"O": -2.36, "F": -4.54}, "in_equilibrium_with": ["the phases into which the crystal would decompose, in its place", "elemental Ag", "solid BaAgTeF from the Materials Project", "solid SrAgTeF from the Materials Project", "solid SrTe from the Materials Project", "solid BaAg₂Te₂ from the Materials Project", "solid Sr₃TeO₆ from the Materials Project"]}}, "structure": {"cell": {"a": 4.439, "c": 9.715}, "sites": [["Ag", "2c", 0.5, 0, 0], ["Ba", "1a", 0, 0, 0.3634], ["Sr", "1b", 0.5, 0.5, 0.6436], ["Te", "1a", 0, 0, 0.8091], ["Te", "1b", 0.5, 0.5, 0.1925], ["F", "2c", 0.5, 0, 0.5159]], "relaxed_in": "r²SCAN", "starting_structure": "a calculated one from the Open Quantum Materials Database"}, "ground_state": {"method": "r²SCAN", "program": "our DFT code", "energy_above_hull_meV_per_atom": 7, "magnetic_order": "none"}, "notes_on_the_results": {"notes": ["Aligned by the mean electrostatic potential, HSE06's valence-band top lies 0.32 eV below r²SCAN's, and its conduction-band bottom 0.07 eV above r²SCAN's, whose gap is 1.90 eV with the supercell's settings. These values leave out spin–orbit coupling, which narrows the ground state's gap by 0.20 eV. Unless it is said below, a deep level stays put while those edges move, so its depth changes by that edge's shift.", "The formation energies and levels are from single points in our DFT code with r²SCAN, at the same k-point, on the structures that VASP relaxed: the perfect cell's and the defect's at a charge of −1. The elements' energies are our DFT code's too, as the chemical potentials are. The structures, the spins, the orbitals that decide which states count and the band masses are VASP's. So are r²SCAN's own gap and band edges above.", "The level (0/−1) is shallow: no deeper state of its hole was found by a search that began in PBEsol, and a hydrogen-like model with a calculated band mass of 0.88 free-electron masses binds it by roughly 0.066 eV.", "At a charge of −1, it has 2 Sr at 2.40 Å and 2 Ba at 2.56 Å, where F had 2 Sr at 2.54 Å and 2 Ba at 2.67 Å.", "These energies put the crystal 7 meV per atom above its competing phases of other formulas, which is within the functional's error, so it is taken as level with them, which narrows the chemical potentials' range or fixes them.", "F₂ and O₂ are taken as no richer than at 1000 K and 1 bar, and all else is at 0 K. With the Fermi level less than 1.55 eV below the conduction-band bottom its energy is below zero, so it would form until it had pushed the Fermi level back."]}, "run_times": {"this_property": ["Our DFT code, r²SCAN single point (8 atoms, 75 k-points): 8 s on 4 vCPUs (AMD EPYC).", "Our DFT code, HSE06 single point with band energies (8 atoms, 75 k-points, bands at 1 k-point): 39 s on 16 vCPUs (AMD EPYC).", "Our DFT code, r²SCAN single point with band energies (8 atoms, 147 k-points, bands at 4 k-points): 11 s on 4 vCPUs (AMD EPYC).", "Our DFT code, r²SCAN DFPT Γ-point phonons, permittivity and Born charges with their ground state (8 atoms, 72 k-points, 200-point k-mesh for the density and further k-points of its own for the field's response): 34 s on 16 vCPUs (AMD EPYC).", "pydefect, finite-size charge corrections, 7 runs: 2 to 3 s each on 4 vCPUs, summing to 15 s.", "Our DFT code, r²SCAN single point, 2 runs (48 atoms, 1 k-point): 25 s (charged cell) and 28 s on 4 vCPUs (Intel Xeon).", "Its runs, timed or not, include those on the perfect crystal, and any on an element, but not those behind its hull of competing phases."]}}